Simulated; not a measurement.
{"title": "A matched pair for the selective deposition of Ru: Ru(EtCp)₂, with ethanedithiol as the inhibitor, on Ru(0001) and on Si₃N₄", "precursor": "Ru(EtCp)₂ [bis(ethylcyclopentadienyl)ruthenium]", "inhibitor": "ethanedithiol [1,2-ethanedithiol]", "series": ["Selective deposition: Ru(EtCp)₂ [bis(ethylcyclopentadienyl)ruthenium], after each inhibitor, on two surfaces. The first is bare Ru(0001), and the second is amorphous Si₃N₄ with 4.3 NH₂ and 4.3 NH per nm²"], "method": "Plane-wave PAW DFT, on periodic slabs. Learned potentials quenched any glass and proposed the poses and paths, and r²SCAN+rVV10 refined the lowest, so it gives the structures, bond lengths and charges. The other functionals' energies are single points on those structures, with hybrids only where the slab has a gap. A lower pose or path may exist, and only a few sorts of first reaction were searched. On a layer those were up to three sorts at what is left of the surface, and one attack on the inhibitor.", "known_errors": "Such calculations failed our test of whether they predict a measured selectivity. A kinetic rule, which we fixed beforehand, turned their energies into a call of growth on one surface, on the other, or with no selectivity. It was right for 22 of 50 published cases (44%), where always saying “no selectivity” is right for 25. Of the 25 selective cases it got 6 and had 3 backwards, and it called 9 of the other 25 selective. Where all the functionals agreed it was right for 19 of 38. On 24 further cases it got 11, as does that same guess. This tests the slabs, the energies and that rule together, and says nothing of any one energy's accuracy. The simpler comparisons of rates that are given here weren't tested themselves, and neither they nor the methods' agreement should be read as a forecast of whether or where a film grows. Each surface is one small, ideal patch, which is taken to stay as it is. A rate is that of the most reactive site that was found, however scarce, so a face with few such sites can seem as reactive as one with many. Steps, grain boundaries, dirt, later reactions, the precursor's decomposition in the gas and the growth of nuclei are left out, so a ratio of first steps' rates isn't a film's selectivity. This method's transition states missed our check against measurements: r²SCAN+rVV10 put 18 of 19, mostly of small molecules on silicon and metals, lower against the gas than experiments do, and was off by 0.38 eV on average (76% of their mean size, or 3.7 decades in a rate at 250 °C), and rev-vdW-DF2 by 0.30 eV (59%). A second check judged r²SCAN+rVV10's mean errors by pass marks that we fixed beforehand. Its measurements are mostly of small molecules, and its desorptions mostly of weakly bound ones, near 200 K. The 55 free-energy barriers to desorption from metals were 22% off, mostly too high, which passes, but is no better than guessing one value for all (rev-vdW-DF2 was 30% off, mostly too low, and misses). Without Au and Ag r²SCAN+rVV10's error is 32%, which would miss. The 31 on bare oxides and graphite were 18% off, which passes (rev-vdW-DF2 was 29% off, and misses). The 20 prefactors of desorption were 1.5 decades off, mostly too high, which only just passes, but is no better than guessing one value for all. The 16 free-energy barriers to a first reaction on metals were 26% off, mostly too low, which misses (rev-vdW-DF2 was 26% off, mostly too low, and misses). The 14 free-energy barriers to a layer's decomposition on metals were 51% off, mostly too high, which misses, and is no better than guessing one value for all (rev-vdW-DF2 was 50% off, and misses). The worst was four times too high, in a perfect layer that left its fragments no free site, and 3 more layers gave no value. The 10 chances that a precursor reacts at a collision were 4.2 decades off, too high in 8, which misses, and is no better than guessing one value for all (rev-vdW-DF2 was 4.0 decades off, too high in 8, and misses). About half of those references are our estimates from the dose that saturates a face, whereas the calculation is for its best site. The 12 chances that H₂ or CH₄ reacts at a collision with a metal were 1.6 decades off, too high in 12, which passes (rev-vdW-DF2 was 1.0 decades off, too high in 10, and passes). The 43 full layers' densities were 27% off, which misses. On metals the outcome was right for 42 of 43 molecules that react on heating, and 18 of 27 that leave whole, which misses. Another 5 of its slowest cases hadn't ended. No rate was checked for a precursor of Mo, Ru or Hf, on a native oxide, or for any precursor on a layer. The Si₃N₄ slab isn't in its lowest form. The values here count from the slab as it was prepared, unless they say otherwise.", "definitions": "Energies are electronic ones, in eV, with no zero-point term. A binding energy, a top and a reaction energy count from the surface and the molecule apart, and are negative where they lie lower. A reaction's top is its highest saddle, or what stands in for one, and its products may lie higher still. Its barrier is that top above the whole molecule's bound state, as it's given. No barrier was searched between that state and the gas or a path's start, so the desorption barrier is taken as the binding's size. A reaction's values are those of the site where its path was followed, and its product may lie lower at another. A table of the fastest reaction's rates takes each method's own fastest at each temperature. But on a layer each reaction's way in from the gas was followed too, and gives the top where it's the harder step. A layer's loss counts from the intact layer, with any co-reactant apart. It's that of one of the better-held molecules, so a weaker one may go sooner, and the last ones later. A method that has no value for it is given r²SCAN+rVV10's in the fates. Those and the uptakes are a freshly dosed layer's, before any co-reactant. A star marks what is bound to the surface, and ·H a molecule or ligand that has taken up a hydrogen.", "rates": {"about": "Rates are by transition-state theory, from each named method's energies on r²SCAN+rVV10's structures, with a value for each temperature. The spread is the range of the methods' logarithms. rev-vdW-DF2 and optB88-vdW are close kin, so their agreement shows little. Gases are ideal, with their translation, rigid rotation, symmetry number and spin. Calculated vibrations are r²SCAN+rVV10's harmonic ones, of the whole molecule and of the surface's light atoms that it engages. A small imaginary one counts as real, and any under 50 cm⁻¹ is raised to that. Estimated vibrations come from a rule of ours, which turns a gas's rigid motions into soft vibrations and is fitted to calculated ones, so their prefactors are only typical ones. On 919 calculated states, most of them outside that fit, it misses the free energy's thermal part by 12% on average (about 13-fold in a rate at 280 °C), and by far more with bulky ligands, so it's shifted to match a like calculated state where there is one. For a bulky precursor that is bonded or reacting on an insulator's layer, that shift instead comes from fits of ours to how tightly its structure is held, made on about 4,000 calculated states. With each face left out in turn, they miss those states' thermal part by 5% on average (about threefold in a rate at 250 °C). They're less sure in the most crowded states, and at a top that is no saddle. On a conductor's layer the same fits are used, and are less sure, since they were made on insulators. They're corrected there by half of their mean miss on the clean face, for that precursor or else for others. Every site is taken to cover 0.2 nm², to match the calculated one, to ignore its neighbours and to trap each molecule that strikes it while it's empty. Desorption follows from that by detailed balance. “At once” marks a constant over kT/h, about 10¹³ s⁻¹, where this theory fails and no spread is given. A reaction's rate is how fast an unreacted site is converted for good, if that were its only reaction. A product can fall back until its by-product leaves, or until a further step uses it up, which is assumed to take a second. Only the time that a site spends unreacted is counted, so a rate can exceed that step's. A reaction with no barrier, whose product lies below the bound molecule, is taken straight from the gas, with no wait as that molecule, so its rate is an upper limit. A layer's group that leaves as a molecule counts as lost only once it's in the gas. An H atom that splits off an arriving molecule on a metal is assumed not to return. The rate includes the wait for a molecule, so it can't exceed the collisions, and methods that all reach that limit may still differ on the barrier. Tunnelling, other conformers and a weakly bound molecule's free gliding are left out, so the spread isn't the whole error. These are single steps on an ideal face, and not rates of growth.", "celsius": [150, 250, 350], "pressures_Pa": {"precursor": 10, "inhibitor": 100}}, "surfaces": {"Ru(0001)": {"is": "bare Ru(0001)", "work_function_eV": {"r²SCAN+rVV10": 5.15}}, "Si₃N₄": {"is": "amorphous Si₃N₄ with 4.3 NH₂ and 4.3 NH per nm²", "note": "This is one patch of 1.2 nm² of one glass, whose sites differ from each other and from other patches'. Its top has tetrahedra that share an edge, which may be unusually reactive.", "slab's_band_edges_from_the_vacuum_eV": {"r²SCAN+rVV10": {"highest_filled": -4.53, "lowest_empty": -0.76}, "HSE06-D3(BJ)": {"highest_filled": -5.15, "lowest_empty": -0.75}}}}, "precursor_on_the_clean_surfaces": {"Ru(0001)": {"cell": "1.01 nm², 64 atoms before the gas, 3×3 k-points and 510 eV", "doubts": ["Some of these results are doubtful; see the notes after them."], "whole_molecule": {"held_by": "3 bonds between its Ru and the face's Ru and 5 bonds between its C and the face's Ru", "shortest_distances_Å": {"its Ru to the face's Ru": 2.56, "its C to the face's Ru": 2.14}, "its_most_stretched_bond": "Ru–C, by 114%", "bader_charge_of_the_bound_molecule_e": -0.38, "binding_energy_eV": {"r²SCAN+rVV10": -3.15, "rev-vdW-DF2": -2.7, "optB88-vdW": -2.62, "spread": "0.53 eV (17%)"}, "vibrations": "calculated", "desorption": {"log10_prefactor_per_second_at_250_C": 18.1, "log10_rate_constant_per_second": {"r²SCAN+rVV10": [-20.3, -13.0, -8.0], "rev-vdW-DF2": [-15.0, -8.6, -4.3], "optB88-vdW": [-14.0, -7.9, -3.7], "spread": [6.3, 5.1, 4.3]}}}, "fastest_reaction_by_r²SCAN+rVV10_at_250_C": {"equation": "Ru(EtCp)₂ → C₁₄H₁₇Ru* + H*, by C–H scission", "doubts": ["Its top is the highest structure on the lowest way through all that DFT's search calculated, and may be no true saddle.", "Some of these results are doubtful; see the notes after them."], "sort": "scission of one of its C–H bonds", "lengths_at_its_top_Å": {"C–H, parting": 1.44}, "bader_charge_of_the_gas's_atoms_at_its_end_e": -0.59, "barrier_eV": {"r²SCAN+rVV10": 0.21, "rev-vdW-DF2": 0.18, "optB88-vdW": 0.22, "spread": "0.04 eV (19%)"}, "reaction_energy_eV": {"r²SCAN+rVV10": -3.94, "rev-vdW-DF2": -3.44, "optB88-vdW": -3.31, "spread": "0.63 eV (16%)"}, "vibrations": "calculated", "log10_prefactor_per_second_at_250_C": 13.0, "notes_on_the_results": {"doubts": ["An approximate top stands in for its transition state, so its rate is rough.", "On its path the molecule comes near its periodic image, so the values include that contact."]}}, "log10_rate_of_the_fastest_reaction_per_site_per_second": {"r²SCAN+rVV10": [4.2, 4.1, 4.1], "rev-vdW-DF2": [4.2, 4.1, 4.1], "optB88-vdW": [4.2, 4.1, 4.1], "spread": [0.0, 0.0, 0.0]}, "other_reactions": [{"equation": "Ru(EtCp)₂ → Ru(EtCp)* + EtCp*", "no_result": "DFT followed it, but its top, its product or its rate was unsound, so its values are left out. As calculated it wasn't clearly faster than those that are given, though it might be."}], "notes_on_the_results": {"doubts": ["The bound molecule comes within 2.3 Å of its periodic image, so its energy includes that contact.", "The bound molecule has a bond far longer than in the gas (Ru–C, by 114%), so it's only loosely called whole. Its binding, and the barriers that count from it, are those of a molecule that has already opened or partly come apart."]}}, "Si₃N₄": {"cell": "1.16 nm², 105 atoms before the gas, 1×1 k-points and 510 eV", "doubts": ["Some of these results are doubtful; see the notes after them."], "whole_molecule": {"held_by": "no bond or hydrogen bond, going by distances", "shortest_distances_Å": {"its H to the face's Si": 2.65}, "bader_charge_of_the_bound_molecule_e": -0.01, "binding_energy_eV": {"r²SCAN+rVV10": -0.91, "rev-vdW-DF2": -0.8, "optB88-vdW": -1.08, "HSE06-D3(BJ)": -1.05, "ωB97M-V": -1.04, "spread": "0.28 eV (31%)"}, "vibrations": "calculated", "desorption": {"log10_prefactor_per_second_at_250_C": 17.6, "log10_rate_constant_per_second": {"r²SCAN+rVV10": [8.0, 9.8, 11.0], "rev-vdW-DF2": [9.3, 10.9, 12.0], "optB88-vdW": [6.0, 8.2, 9.7], "HSE06-D3(BJ)": [6.3, 8.5, 9.9], "ωB97M-V": [6.5, 8.6, 10.0], "spread": [3.3, 2.7, 2.3]}}}, "fastest_reaction_by_r²SCAN+rVV10_at_250_C": {"equation": "N–H* + Ru(EtCp)₂ → N–Ru(EtCp)* + EtCpH", "doubts": ["Some of these results are doubtful; see the notes after them."], "sort": "exchange of its EtCp with the face's N–H", "lengths_at_its_top_Å": {"N–H, parting": 1.43, "H–C, forming": 1.29, "Ru–N, forming": 2.11}, "barrier_eV": {"r²SCAN+rVV10": 2.53, "rev-vdW-DF2": 2.42, "optB88-vdW": 2.37, "HSE06-D3(BJ)": 2.73, "ωB97M-V": 3.03, "spread": "0.66 eV (26%)"}, "reaction_energy_with_the_by_product_in_the_gas_eV": {"r²SCAN+rVV10": 1.74, "rev-vdW-DF2": 1.67, "optB88-vdW": 1.47, "HSE06-D3(BJ)": 1.69, "ωB97M-V": 1.82, "spread": "0.35 eV (20%)"}, "desorption_barrier_of_the_by_product_eV": {"r²SCAN+rVV10": 0.66, "rev-vdW-DF2": 0.56, "optB88-vdW": 0.74, "HSE06-D3(BJ)": 0.54, "ωB97M-V": 0.48, "spread": "0.26 eV (39%)"}, "vibrations": "calculated", "log10_prefactor_per_second_at_250_C": 12.3, "notes_on_the_results": {"doubts": ["A stretch of its way has no located saddle, and a higher one may lie there.", "A path with a saddle 0.18 eV lower was passed over, for its poorer product or its other stages."]}}, "log10_rate_of_the_fastest_reaction_per_site_per_second": {"r²SCAN+rVV10": [-20.0, -16.4, -14.0], "rev-vdW-DF2": [-20.1, -16.5, -14.1], "optB88-vdW": [-16.2, -13.4, -11.4], "HSE06-D3(BJ)": [-20.8, -17.1, -14.5], "ωB97M-V": [-24.4, -20.1, -17.0], "spread": [8.2, 6.7, 5.6]}, "notes_on_the_results": {"doubts": ["The bound molecule comes within 2.7 Å of its periodic image, so its energy includes that contact."]}}}, "inhibitor_on_the_clean_surfaces": {"Ru(0001)": {"cell": "1.01 nm², 64 atoms before the gas, 3×3 k-points and 510 eV", "whole_molecule": {"held_by": "4 bonds between its S and the face's Ru", "shortest_distances_Å": {"its S to the face's Ru": 2.27}, "its_most_stretched_bond": "C–S, by 4%", "bader_charge_of_the_bound_molecule_e": -0.1, "binding_energy_eV": {"r²SCAN+rVV10": -2.97, "rev-vdW-DF2": -2.58, "optB88-vdW": -2.36, "spread": "0.61 eV (21%)"}, "vibrations": "calculated", "desorption": {"log10_prefactor_per_second_at_250_C": 19.2, "log10_rate_constant_per_second": {"r²SCAN+rVV10": [-15.3, -8.7, -4.3], "rev-vdW-DF2": [-10.7, -5.0, -1.1], "optB88-vdW": [-8.1, -2.9, 0.7], "spread": [7.2, 5.8, 5.0]}}}, "fastest_reaction_by_r²SCAN+rVV10_at_250_C": {"equation": "ethanedithiol → C₂H₅S₂* + H*, by S–H scission", "doubts": ["Some of these results are doubtful; see the notes after them."], "sort": "scission of its S–H bond", "bader_charge_of_the_gas's_atoms_at_its_end_e": -0.63, "vibrations": "calculated", "notes_on_the_results": {"doubts": ["No barrier was found on the path to its product, so its rate is an upper limit.", "Its reaction energy is that of a lower form of the product, to which no way was calculated."]}}, "log10_rate_of_the_fastest_reaction_per_site_per_second": {"r²SCAN+rVV10": [5.4, 5.4, 5.3], "rev-vdW-DF2": [5.4, 5.4, 5.3], "optB88-vdW": [5.4, 5.4, 5.3], "spread": [0.0, 0.0, 0.0]}, "other_reactions": [{"equation": "ethanedithiol → C₂H₅S₂* + H*, by C–H scission", "doubts": ["Some of these results are doubtful; see the notes after them."], "r²SCAN+rVV10": {"top_eV": -2.5}, "notes_on_the_results": {"doubts": ["Its reaction energy is that of a lower form of the product, to which no way was calculated."]}}]}, "Si₃N₄": {"cell": "1.16 nm², 105 atoms before the gas, 1×1 k-points and 510 eV", "whole_molecule": {"held_by": "1 hydrogen bond between its S and the face's H and 1 hydrogen bond between its H and the face's N", "shortest_distances_Å": {"its S to the face's H": 2.67, "its H to the face's N": 2.38}, "bader_charge_of_the_bound_molecule_e": -0.03, "binding_energy_eV": {"r²SCAN+rVV10": -0.8, "rev-vdW-DF2": -0.74, "optB88-vdW": -0.89, "HSE06-D3(BJ)": -0.92, "ωB97M-V": -0.82, "spread": "0.18 eV (23%)"}, "vibrations": "calculated", "desorption": {"log10_prefactor_per_second_at_250_C": 16.5, "log10_rate_constant_per_second": {"r²SCAN+rVV10": [8.2, 9.8, 10.9], "rev-vdW-DF2": [9.0, 10.4, 11.4], "optB88-vdW": [7.2, 9.0, 10.2], "HSE06-D3(BJ)": [6.8, 8.7, 9.9], "ωB97M-V": [8.0, 9.7, 10.7], "spread": [2.2, 1.7, 1.5]}}}, "fastest_reaction_by_r²SCAN+rVV10_at_250_C": {"equation": "NH₂* + ethanedithiol → C₂H₅S₂* + NH₃", "doubts": ["Some of these results are doubtful; see the notes after them."], "sort": "condensation of its S–H with the face's N–H group", "lengths_at_its_top_Å": {"S–H, parting": 2.52, "H–N, forming": 1.02, "Si–S, forming": 2.72}, "barrier_eV": {"r²SCAN+rVV10": 0.92, "rev-vdW-DF2": 0.83, "optB88-vdW": 0.91, "HSE06-D3(BJ)": 0.91, "ωB97M-V": 1.02, "spread": "0.19 eV (21%)"}, "top_eV": {"r²SCAN+rVV10": 0.12, "rev-vdW-DF2": 0.09, "optB88-vdW": 0.02, "HSE06-D3(BJ)": -0.01, "ωB97M-V": 0.2, "spread": "0.21 eV (175%)"}, "reaction_energy_with_the_by_product_in_the_gas_eV": {"r²SCAN+rVV10": -0.2, "rev-vdW-DF2": -0.23, "optB88-vdW": -0.29, "HSE06-D3(BJ)": -0.37, "ωB97M-V": -0.2, "spread": "0.17 eV (85%)"}, "desorption_barrier_of_the_by_product_eV": {"r²SCAN+rVV10": 0.52, "rev-vdW-DF2": 0.49, "optB88-vdW": 0.54, "HSE06-D3(BJ)": 0.54, "ωB97M-V": 0.52, "spread": "0.05 eV (10%)"}, "vibrations": "calculated", "log10_prefactor_per_second_at_250_C": 11.0, "notes_on_the_results": {"doubts": ["One of its bonds parts where no saddle was located, so its saddle is that of another stage."]}}, "log10_rate_of_the_fastest_reaction_per_site_per_second": {"r²SCAN+rVV10": [-3.3, -2.8, -2.4], "rev-vdW-DF2": [-3.0, -2.5, -2.2], "optB88-vdW": [-2.2, -1.9, -1.6], "HSE06-D3(BJ)": [-1.8, -1.6, -1.4], "ωB97M-V": [-4.3, -3.5, -3.0], "spread": [2.5, 1.9, 1.6]}, "other_reactions": [{"equation": "ethanedithiol → C₂H₅S₂* + H*, by S–H scission, opening one of the face's Si–N bonds", "r²SCAN+rVV10": {"top_eV": -0.23}, "notes_on_the_results": {"doubts": ["At 250 °C its product mostly falls back.", "A path with a saddle 0.12 eV lower was passed over, for its poorer product or its other stages."]}}]}}, "inhibitor_layers": {"Ru(0001)": {"form": "a layer of C₂H₅S₂ from ethanedithiol, held by S–Ru bonds (ethanedithiol → C₂H₅S₂* + ½ H₂)", "molecules_in_the_cell": 5, "molecules_per_nm2": 3.2, "height_Å": 4.2, "bonds_to_the_face": {"S–Ru": {"for_each_molecule": 4.8, "mean_Å": 2.37}}, "share_of_the_face_hidden_from_above": 0.84, "widest_opening_from_above_Å": 1.9, "widest_opening_with_one_missing_Å": 4.2, "energy_of_adding_the_first_eV": {"r²SCAN+rVV10": -3.82, "rev-vdW-DF2": -3.45, "optB88-vdW": -3.25, "spread": "0.57 eV (15%)"}, "loss_by_heat": {"equation": "C₂H₅S₂* → C₂H₄ + HS* + S*", "doubts": ["Some of these results are doubtful; see the notes after them."], "top_eV": {"r²SCAN+rVV10": 0.27, "rev-vdW-DF2": 0.16, "optB88-vdW": 0.11, "spread": "0.16 eV (59%)"}, "reaction_energy_eV": {"r²SCAN+rVV10": -1.34, "rev-vdW-DF2": -1.4, "optB88-vdW": -1.56, "spread": "0.22 eV (16%)"}, "vibrations": "calculated and estimated", "log10_rate_of_crossing_its_top_per_molecule_per_second": {"r²SCAN+rVV10": [10.9, 11.4, 11.8], "rev-vdW-DF2": [12.2, 12.4, 12.6], "optB88-vdW": [12.6, 12.7, 12.8], "spread": [1.7, 1.3, 1.0]}, "notes_on_the_results": {"doubts": ["Bonds other than its own changed too, and the energies include that.", "In C₂H₅S₂* → C₂H₄ + HS* + S* nothing was followed to the gas. Its products lie where the path ended, which may be far above their lowest places. So the molecule may decompose nearly as fast as it crosses that top.", "Its molecules also rest on the face by a fully bonded N, O or S. Scissions at that atom weren't searched, so the layer may go far sooner than this."]}}}, "Si₃N₄": {"form": "a layer of C₂H₅S₂ from ethanedithiol, held by S–Si bonds, in place of some of the face's NH₂ (ethanedithiol + NH₂* → C₂H₅S₂* + NH₃)", "molecules_in_the_cell": 4, "molecules_per_nm2": 3.4, "height_Å": 3.2, "bonds_to_the_face": {"S–Si": {"for_each_molecule": 1.0, "mean_Å": 2.16}}, "share_of_the_face_hidden_from_above": 0.87, "widest_opening_from_above_Å": 2.4, "widest_opening_with_one_missing_Å": 3.9, "face's_protons_left_in_the_cell": {"N–H": 7}, "energy_of_adding_the_first_eV": {"r²SCAN+rVV10": -0.49, "rev-vdW-DF2": -0.5, "optB88-vdW": -0.57, "HSE06-D3(BJ)": -0.73, "ωB97M-V": -0.49, "spread": "0.24 eV (49%)"}, "loss_by_heat": {"equation": "C₂H₅S₂* → C₂H₄S + S* + H*", "doubts": ["Some of these results are doubtful; see the notes after them."], "top_eV": {"r²SCAN+rVV10": 2.08, "rev-vdW-DF2": 1.95, "optB88-vdW": 2.0, "HSE06-D3(BJ)": 2.16, "ωB97M-V": 2.4, "spread": "0.45 eV (22%)"}, "reaction_energy_with_the_by_product_in_the_gas_eV": {"r²SCAN+rVV10": 1.54, "rev-vdW-DF2": 1.44, "optB88-vdW": 1.58, "HSE06-D3(BJ)": 1.69, "ωB97M-V": 1.69, "spread": "0.25 eV (16%)"}, "vibrations": "calculated", "log10_rate_per_molecule_per_second": {"r²SCAN+rVV10": [-11.2, -6.7, -3.6], "rev-vdW-DF2": [-9.7, -5.5, -2.6], "optB88-vdW": [-10.3, -6.0, -3.0], "HSE06-D3(BJ)": [-12.3, -7.5, -4.3], "ωB97M-V": [-15.1, -9.8, -6.2], "spread": [5.4, 4.3, 3.6]}, "notes_on_the_results": {"doubts": ["The layer is crowded, in that its weakest molecule gains 0.3 eV less than a lone one in r²SCAN+rVV10. Any one molecule's loss can relieve that, so a fast loss may only thin the layer."]}}, "notes_on_the_results": {"doubts": ["By r²SCAN+rVV10 this form wouldn't be taken up in 100 s at 100 Pa and then stay for a second, between 100 and 300 °C, so the layer may not form."]}}}, "precursor_on_a_full_layer": {"Ru(0001)": {"note": "These take the layer as given, though r²SCAN+rVV10 doesn't show it to stay at 150 or 250 or 350 °C.", "cell": "1.57 nm², with 145 atoms in the slab and its layer, 2×2 k-points and a cutoff of 510 eV", "not_searched": ["The clean face's reaction Ru(EtCp)₂ → Ru(EtCp)* + EtCp* wasn't searched here."], "whole_molecule": {"held_by": "no bond or hydrogen bond, going by distances", "shortest_distances_Å": {"its C to an inhibitor's H": 2.37}, "height_of_its_Ru_above_the_undisturbed_layer's_highest_heavy_atom_Å": 3.3, "bader_charge_of_the_bound_molecule_e": 0.0, "binding_energy_eV": {"r²SCAN+rVV10": -0.79, "rev-vdW-DF2": -0.66, "optB88-vdW": -0.89, "spread": "0.23 eV (29%)"}, "vibrations": "estimated", "desorption": {"log10_prefactor_per_second_at_250_C": 18.2, "log10_rate_constant_per_second": {"r²SCAN+rVV10": [10.1, 11.7, 12.7], "rev-vdW-DF2": [11.7, 12.9, "at once"], "optB88-vdW": [8.9, 10.7, 11.9], "spread": [2.8, 2.2, null]}}}, "fastest_reaction_by_r²SCAN+rVV10_at_250_C": {"equation": "Ru(EtCp)₂ → C₁₄H₁₇Ru* + H*, by C–H scission", "doubts": ["Some of these results are doubtful; see the notes after them."], "sort": "scission of one of its C–H bonds", "lengths_at_its_top_Å": {"C–H, parting": 1.55}, "barrier_eV": {"r²SCAN+rVV10": 1.27, "rev-vdW-DF2": 1.27, "optB88-vdW": 1.27, "spread": "0.00 eV (0%)"}, "top_eV": {"r²SCAN+rVV10": 0.48, "rev-vdW-DF2": 0.6, "optB88-vdW": 0.38, "spread": "0.22 eV (46%)"}, "reaction_energy_eV": {"r²SCAN+rVV10": 0.15, "rev-vdW-DF2": 0.24, "optB88-vdW": -0.03, "spread": "0.27 eV (180%)"}, "vibrations": "estimated", "log10_prefactor_per_second_at_250_C": 12.7, "notes_on_the_results": {"doubts": ["By r²SCAN+rVV10 at 250 °C its H could return within a second, so its rate holds only if that H is carried off.", "The search moved inhibitors by up to 1.5 Å across the face, and the energies include that. No barrier to those moves was calculated, so the layer may block more than this shows.", "Other bonds changed too, or an inhibitor was pushed up, and the energies include that."]}}, "log10_rate_of_the_fastest_reaction_per_site_per_second": {"r²SCAN+rVV10": [-5.9, -5.1, -4.5], "rev-vdW-DF2": [-7.4, -6.3, -5.5], "optB88-vdW": [-4.7, -4.1, -3.7], "spread": [2.7, 2.2, 1.8]}, "other_reactions": [{"equation": "[C₂H₄S₂]H* + Ru(EtCp)₂ → [C₂H₄S₂]Ru(EtCp)* + EtCpH, where the inhibitor's group is in square brackets, and the product has changes beyond this equation (with the last product in the gas, 2 of the inhibitors' C–S bonds parted and 2 Ru–C bonds formed with an inhibitor's C)", "doubts": ["Some of these results are doubtful; see the notes after them."], "r²SCAN+rVV10": {"top_eV": 1.41}, "notes_on_the_results": {"doubts": ["Other bonds changed too, or an inhibitor was pushed up, and the energies include that."]}}]}, "Si₃N₄": {"note": "These take the layer as given, though r²SCAN+rVV10 doesn't show it to stay at 150 or 250 or 350 °C.", "cell": "1.16 nm², with 129 atoms in the slab and its layer, 1×1 k-points and a cutoff of 510 eV", "doubts": ["Some of these results are doubtful; see the notes after them."], "whole_molecule": {"held_by": "no bond or hydrogen bond, going by distances", "shortest_distances_Å": {"its H to an inhibitor's S": 2.77}, "height_of_its_Ru_above_the_undisturbed_layer's_highest_heavy_atom_Å": 3.0, "bader_charge_of_the_bound_molecule_e": -0.01, "binding_energy_eV": {"r²SCAN+rVV10": -0.76, "rev-vdW-DF2": -0.7, "optB88-vdW": -0.96, "HSE06-D3(BJ)": -0.81, "ωB97M-V": -0.89, "spread": "0.26 eV (34%)"}, "vibrations": "estimated", "desorption": {"log10_prefactor_per_second_at_250_C": 18.2, "log10_rate_constant_per_second": {"r²SCAN+rVV10": [10.5, 12.0, 13.0], "rev-vdW-DF2": [11.2, 12.6, "at once"], "optB88-vdW": [8.1, 10.1, 11.4], "HSE06-D3(BJ)": [9.9, 11.5, 12.6], "ωB97M-V": [9.0, 10.8, 12.0], "spread": [3.1, 2.5, null]}}}, "fastest_reaction_by_r²SCAN+rVV10_at_250_C": {"equation": "[C₂H₄S₂]H* + Ru(EtCp)₂ → [C₂H₄S₂]Ru(EtCp)* + EtCpH, where the inhibitor's group is in square brackets", "sort": "an attack at the inhibitor's own S–H", "lengths_at_its_top_Å": {"S–H, parting": 1.6, "H–C, forming": 1.45, "Ru–S, forming": 2.37}, "barrier_eV": {"r²SCAN+rVV10": 1.69, "rev-vdW-DF2": 1.64, "optB88-vdW": 1.57, "HSE06-D3(BJ)": 1.87, "ωB97M-V": 2.19, "spread": "0.62 eV (37%)"}, "top_eV": {"r²SCAN+rVV10": 0.93, "rev-vdW-DF2": 0.93, "optB88-vdW": 0.61, "HSE06-D3(BJ)": 1.06, "ωB97M-V": 1.3, "spread": "0.69 eV (74%)"}, "desorption_barrier_of_the_by_product_eV": {"r²SCAN+rVV10": 0.58, "rev-vdW-DF2": 0.58, "optB88-vdW": 0.7, "HSE06-D3(BJ)": 0.46, "ωB97M-V": 0.61, "spread": "0.24 eV (41%)"}, "vibrations": "calculated and estimated", "log10_prefactor_per_second_at_250_C": 13.7, "notes_on_the_results": {"doubts": ["The search met a form of the layer that lies 0.21 eV below the one that it was given, and its energies count from that."]}}, "log10_rate_of_the_fastest_reaction_per_site_per_second": {"r²SCAN+rVV10": [-11.6, -9.5, -8.1], "rev-vdW-DF2": [-11.7, -9.6, -8.1], "optB88-vdW": [-7.8, -6.4, -5.5], "HSE06-D3(BJ)": [-13.2, -10.8, -9.2], "ωB97M-V": [-16.1, -13.1, -11.1], "spread": [8.3, 6.7, 5.6]}, "other_reactions": [{"equation": "N–H* + Ru(EtCp)₂ → N–Ru(EtCp)* + EtCpH", "doubts": ["Some of these results are doubtful; see the notes after them."], "r²SCAN+rVV10": {"top_eV": 2.71}, "notes_on_the_results": {"doubts": ["Its saddle wasn't followed down to the reactants and the products.", "The search met a form of the layer that lies 0.21 eV below the one that it was given, and its energies count from that."]}}], "notes_on_the_results": {"doubts": ["The bound precursor comes within 2.6 Å of its periodic image, so its energy includes that contact.", "The search met a form of the layer that lies 0.21 eV below the one that it was given, and its energies count from that."]}}}, "precursor_on_a_layer_with_one_molecule_missing": {"Ru(0001)": {"note": "These take the layer as given, though r²SCAN+rVV10 doesn't show it to stay at 150 or 250 or 350 °C.", "cell": "1.57 nm², with 136 atoms in the slab and its layer, 2×2 k-points and a cutoff of 510 eV", "not_searched": ["No further reaction was searched, since in the learned potential the precursor reacts freely with the face itself."], "whole_molecule": {"held_by": "no bond or hydrogen bond, going by distances", "shortest_distances_Å": {"its H to the face's Ru": 2.97}, "height_of_its_Ru_above_the_undisturbed_layer's_highest_heavy_atom_Å": 1.4, "bader_charge_of_the_bound_molecule_e": -0.09, "binding_energy_eV": {"r²SCAN+rVV10": -1.24, "rev-vdW-DF2": -1.07, "optB88-vdW": -1.41, "spread": "0.34 eV (27%)"}, "vibrations": "estimated", "desorption": {"log10_prefactor_per_second_at_250_C": 18.2, "log10_rate_constant_per_second": {"r²SCAN+rVV10": [4.8, 7.4, 9.1], "rev-vdW-DF2": [6.8, 9.0, 10.5], "optB88-vdW": [2.7, 5.7, 7.7], "spread": [4.1, 3.3, 2.8]}}}, "fastest_reaction_by_r²SCAN+rVV10_at_250_C": {"equation": "Ru(EtCp)₂ → C₁₄H₁₇Ru* + H*, by C–H scission", "doubts": ["Some of these results are doubtful; see the notes after them."], "sort": "scission of one of its C–H bonds", "lengths_at_its_top_Å": {"C–H, parting": 1.49}, "barrier_eV": {"r²SCAN+rVV10": 0.59, "rev-vdW-DF2": 0.7, "optB88-vdW": 0.85, "spread": "0.26 eV (44%)"}, "top_eV": {"r²SCAN+rVV10": -0.65, "rev-vdW-DF2": -0.37, "optB88-vdW": -0.56, "spread": "0.28 eV (43%)"}, "reaction_energy_eV": {"r²SCAN+rVV10": -1.48, "rev-vdW-DF2": -1.11, "optB88-vdW": -1.24, "spread": "0.37 eV (25%)"}, "vibrations": "estimated", "log10_prefactor_per_second_at_250_C": 13.0, "notes_on_the_results": {"doubts": ["By r²SCAN+rVV10 at 250 °C its H could return within a second, so its rate holds only if that H is carried off."]}}, "log10_rate_of_the_fastest_reaction_per_site_per_second": {"r²SCAN+rVV10": [4.2, 4.1, 4.0], "rev-vdW-DF2": [4.0, 3.3, 2.6], "optB88-vdW": [4.1, 4.1, 3.8], "spread": [0.2, 0.8, 1.4]}}}, "comparison": {"about": "These are calculated steps on ideal slabs, and no forecast of whether or where a film grows, even where the methods agree. A rule that we built on such steps called 22 of 50 published cases of selective deposition rightly (44%), where always saying “no selectivity” gets 25. What follows comes from the same states as the rates above. The precursor's uptake is how often an empty site gains it for at least a second. Where the bound molecule stays that long, every collision is assumed to count, less any that a calculated saddle before that state turns back. Otherwise it's the collisions times the chance of its likeliest reaction that leaves its central atom there. It has a range where a product can fall back or carry that atom off, or where the whole molecule, if it ignored its neighbours, would fill most sites but leaves within a second, as the further step that uses that state up takes a second or no time. Where r²SCAN+rVV10 has a by-product leave within that second, its calculated exit is the further step, and gives no range. By our own criterion the inhibitor stays where a lone molecule takes the layer's form within 100 s at 100 Pa, and then can't return to the gas within a second. A form that loses an H to a metal, or an acidic one to a bare metallic nitride's N or a metal's adsorbed O (whose hop to the metal is assumed), stays instead unless it's over 0.2 eV uphill in free energy, with that H adsorbed or gone as H₂ at 0.1 Pa, and always where we lack the H's energy. The layer is then taken to be complete, unless heat removes one of its molecules, or takes one over the top of a scission on a metal (other than a β hydrogen's), within a second, which may only thin it, and the precursor then has no rate. Nor has it where a form that wouldn't last crosses such a top, or loses one of two fragments other than H, sooner than it returns to the gas. Otherwise, where no form stays the surface is taken to be clean, though a few molecules may still break there, and where only another form does, whose layer wasn't calculated, the precursor has no rate. A layer is full by our own cut-off on what a further molecule gains, and a missing molecule's site is as it was before the inhibitor came. Further bonds, cross-links and reactions of a molecule's leftover ligands are left out, and only a few sorts of loss were searched. A form that has given off a by-product is assumed not to return, though on a hydroxylated oxide it might, by taking a neighbouring OH's proton.", "the_inhibitor's_fate": {"Ru(0001)": {"note": "These leave out a possible way of decomposing, which wasn't searched.", "r²SCAN+rVV10": ["thins or decomposes", "thins or decomposes", "thins or decomposes"], "rev-vdW-DF2": ["thins or decomposes", "thins or decomposes", "thins or decomposes"], "optB88-vdW": ["thins or decomposes", "thins or decomposes", "thins or decomposes"]}, "Si₃N₄": {"r²SCAN+rVV10": ["reacts too slowly to stay", "reacts too slowly to stay", "reacts too slowly to stay"], "rev-vdW-DF2": ["reacts too slowly to stay", "reacts too slowly to stay", "reacts too slowly to stay"], "optB88-vdW": ["reacts too slowly to stay", "stays", "stays"], "HSE06-D3(BJ)": ["stays", "stays", "stays"], "ωB97M-V": ["reacts too slowly to stay", "reacts too slowly to stay", "reacts too slowly to stay"]}}, "log10_of_the_precursor's_uptake_on_Ru(0001)_over_that_on_Si₃N₄": {"without the inhibitor": {"r²SCAN+rVV10": [24.2, 20.6, 18.1], "rev-vdW-DF2": [24.3, 20.7, 18.2], "optB88-vdW": [20.4, 17.5, 15.5], "spread": [3.9, 3.2, 2.7]}}, "at_250_C": {"the inhibitor": "By r²SCAN+rVV10, on Ru(0001) the inhibitor thins or decomposes, and on Si₃N₄ it reacts too slowly to stay. On Ru(0001) heat breaks up a better-held molecule of the layer in very roughly 10^-11 s (C₂H₅S₂* → C₂H₄ + HS* + S*, -1.3 eV), though its fragments may rejoin. What that leaves can differ from the calculated gap. On Si₃N₄ the inhibitor would react in about 10^2.8 s, so a longer dose or a slightly lower barrier would leave some of it. By optB88-vdW and HSE06-D3(BJ), on Si₃N₄ it stays.", "without the inhibitor": "By r²SCAN+rVV10, on Ru(0001) the precursor binds by 3.2 eV and stays, and is assumed to be taken up at every collision, which is an upper limit, as any barrier on its way in is left out. On Ru(0001) its bound state already has a bond far longer than in the gas, and so is partly reacted. On Si₃N₄ the precursor is taken up by reacting (N–H* + Ru(EtCp)₂ → N–Ru(EtCp)* + EtCpH), at under 10^-10 s⁻¹. On Si₃N₄ part of that reaction's way has no calculated top, so the rate may be too high. On Si₃N₄ that reaction may have an easier way than the one that is given, so the rate may be too low. Its calculated uptake is at least tenfold faster on Ru(0001) by all 3 methods."}}, "run_times": {"about": "Measured hours of all the calculations that this pair draws on, most of which other records share. A card is a GPU.", "programs": ["dft", "dft", "PET-MAD-S 1.6.0", "simple-dftd3 1.7"], "r²SCAN+rVV10": {"core_hours": 1690.86, "card_hours": 0.31}, "rev-vdW-DF2": {"core_hours": 192.52}, "optB88-vdW": {"core_hours": 197.54}, "HSE06-D3(BJ)": {"core_hours": 51.89, "card_hours": 0.04}, "ωB97M-V": {"core_hours": 195.07, "card_hours": 0.07}, "searches, and other runs": {"core_hours": 781.85, "card_hours": 0.29}}}